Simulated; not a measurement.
{"formula": "Cu3Si", "space_group": "Imm2", "property": "optical response and colour of a metal", "method": {"name": "r²SCAN", "program": "dft", "known_error": "In our tests on 21 metals, its reflectance near 633 nm missed the measured one by 4 percentage points in the median, but by 19 to 28 in copper, TiN and AuAl₂, and in an earlier test by 38 in VN."}, "notes": ["The spectrum is that of independent particles, without local fields or spin–orbit coupling. The free electrons' damping isn't calculated, but taken as 0.1 eV. The transitions between bands are smeared by 0.1 eV, and their lifetimes, which would smooth peaks and dips, are left out.", "A reflectance is a flat surface's at normal incidence, and the colour is that of its mirror reflection in daylight. They and ε are means over polarisations. The film is free-standing and has that mean ε, and the sunlight is AM1.5G. The sphere is far smaller than the wavelength, and a value for a range is a mean over photon energy.", "r²SCAN puts the filled d bands of Cu too high, so any transitions from them begin too low, in a true metal by some tenths of an eV.", "The lowest plasmon is taken as the first energy at which ε₁ rises through zero with an ε₂ under 2, or under 5 if that zero is sharp. The strongest peak of energy loss can lie far higher. Over 8 eV ε₁ often grazes zero, so the plasmon can be many eV wide, and another zero could have counted. Its energy hasn't been tested against measurement."], "caution": "The crystal's structure or ground state is in some doubt; see the notes after the results.", "values": {"unscreened_plasma_energy_of_free_electrons_eV": 7.27, "least_unscreened_plasma_energy_over_polarisations_eV": 7.1, "polarisation_of_plasmon_and_onset": "none, as they are those of the mean ε", "lowest_plasmon_eV": 17.31, "interband_onset_eV": null, "reflectance_percent": {"450 nm": 61, "550 nm": 62, "633 nm": 62, "650 nm": 62}, "permittivity_at_633_nm": {"ε1": -6.4, "ε2": 23}, "interband_ε2": {"0.5 eV": 16, "0.75 eV": 18, "1 eV": 29, "1.25 eV": 22, "1.5 eV": 21, "2 eV": 22, "3 eV": 13, "5 eV": 7.7}, "plasmonic_quality_−ε1/ε2_at_633_nm": 0.27, "colour_CIELAB": {"L*": 83, "a*": -1, "b*": 1, "C*": 2}, "sunlight_absorbed_by_an_opaque_piece_percent": 33, "daylight_through_a_10_nm_film_percent": 19, "width_of_hyperbolic_range_eV": 0.0, "absorption_of_a_small_sphere_in_water_um2_per_um3": {"400 to 700 nm": 15, "700 to 1350 nm": 4.9}, "mean_interband_ε2_from_800_to_2500_nm": 22}, "structure": {"cell": {"a": 2.636, "b": 8.103, "c": 4.37}, "sites": [["Cu", "2a", 0, 0, 0], ["Cu", "4d", 0, 0.2455, 0.3454], ["Si", "2b", 0, 0.5, 0.004]], "relaxed_in": "r²SCAN", "starting_structure": "a calculated one from the Alexandria database"}, "ground_state": {"method": "r²SCAN", "program": "dft", "energy_above_hull_meV_per_atom": 62, "magnetic_order": "none"}, "notes_on_the_results": {"notes": ["The free electrons' plasma energy is 7.27 eV (7.5 along a, 7.2 along b and 7.1 along c). With the transitions between bands, the lowest plasmon lies at 17.31 eV, where the mean ε₁ rises through zero and ε₂, with the free electrons' part, is 0.85.", "Up to 8 eV, the mean ε₂ of the transitions between bands has local peaks of 29 at 1.0 eV and 24 at 1.8 eV. It is already over 1 at 0.3 eV, the lowest energy that is looked at, so no onset is given. A clear window, in which it stays under 1 just above the plasmon, is looked for only where the plasmon lies under 5 eV.", "At 633 nm, depending on the polarisation, it reflects 64% along a, 58% along b and 65% along c, a contrast of 7 points.", "The absorption of a small sphere of it in water has no strong, clear peak between 0.5 and 5 eV, but rises to 57 μm² per μm³ by 5 eV. The sphere's plasmon needs ε₁ near −3.5 and a small ε₂.", "From 4.85 eV to 5.38 eV, ε₁ is negative for one polarisation and positive for another, and that is the widest of several such stretches. But to count as hyperbolic it has to be larger in size than ε₂ in both, and no such range is 0.05 eV wide. Within that stretch it comes nearest at 5.08 eV, where ε is 1.5 + 7.0i along a, −0.59 + 8.5i along b and −1.9 + 8.4i along c.", "The remaining notes are on the crystal's structure and ground state.", "Another structure of this formula, one built by analogy in space group Pmmn, lies 50 meV per atom below the crystal."]}, "run_times": {"this_property": ["r²SCAN single point with independent-particle optics (4 atoms, 1,296 k-points, 16 empty bands): 9.2 min on 4 vCPUs (AMD EPYC)."]}}